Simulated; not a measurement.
{"formula": "C10H10ClNO", "space_group": "P2_1", "property": "refractive index and optical absorption", "method": {"name": "r²SCAN+rVV10 by independent particles, moved to HSE06's gap, without excitons, local fields, phonons or spin–orbit coupling", "program": "dft", "known_error": "In our tests on three crystals of molecules or rare-gas atoms the refractive index was 6 to 9% too high, partly because their relaxed cells are denser than the measured ones."}, "notes": ["Local fields, which are strong in a molecule or a molecular ion, would lower the index most along its bonds, and can halve the birefringence, though they hardly changed a carbonate's.", "The onsets rest on HSE06's gap, which is too narrow in such crystals, and leave out excitons, which lower a real edge and so take back much of that error, or reverse it. In our two tests, that gap lay 0.3 and 0.4 eV above the measured edge of absorption.", "Coordinates of k are in the reciprocal axes of the conventional cell.", "The remaining notes are on the crystal's structure and ground state.", "In a crystal of molecules, the gap in r²SCAN+rVV10 was typically 35 to 45% narrower than by G₀W₀ in our tests."], "structure": {"cell": {"a": 5.15, "b": 13.291, "c": 6.596, "beta": 99.69}, "sites": [["C", "2a", 0.0015, 0, 0.4125], ["C", "2a", 0.0832, 0.4658, 0.4136], ["C", "2a", 0.0983, 0.5897, 0.6801], ["C", "2a", 0.2765, 0.5201, 0.3314], ["C", "2a", 0.2843, 0.6474, 0.6025], ["C", "2a", 0.3233, 0.2606, 0.5889], ["C", "2a", 0.3729, 0.4829, 0.1581], ["C", "2a", 0.3492, 0.1264, 0.831], ["C", "2a", 0.3792, 0.6123, 0.4239], ["C", "2a", 0.4395, 0.0357, 0.9216], ["H", "2a", -0.0045, 0.8983, 0.6658], ["H", "2a", 0.032, 0.6177, 0.8173], ["H", "2a", 0.1437, 0.9569, 0.3442], ["H", "2a", 0.1774, 0.2819, 0.6824], ["H", "2a", 0.2041, 0.1725, 0.8895], ["H", "2a", 0.2346, 0.254, 0.4283], ["H", "2a", 0.2941, 0.4124, 0.0907], ["H", "2a", 0.286, 0.75, 0.8128], ["H", "2a", 0.3578, 0.0077, 0.0515], ["H", "2a", 0.4817, 0.3155, 0.6059], ["O", "2a", 0.3758, 0.7333, 0.6926], ["N", "2a", 0.4335, 0.1626, 0.6653], ["Cl", "2a", 0.12, 0.7984, 0.036]], "relaxed_in": "r²SCAN+rVV10", "starting_structure": "a measured one from the Crystallography Open Database"}, "values": {"refractive_index_at_long_wavelengths": 1.85, "electronic_permittivity": 3.42, "refractive_index_at_589_nm": 1.94, "refractive_index_at_589_nm_by_polarisation": {"at 44° from a": 1.7, "along b": 1.93, "at 35° from c": 2.16}, "birefringence_at_long_wavelengths": 0.397, "birefringence_at_589_nm": 0.462, "abbe_number": 9.9, "onset_of_direct_absorption_at_1_per_μm_eV": 2.97, "onset_above_band_gap_eV": 0.09, "onset_of_direct_absorption_at_10_per_μm_eV": 3.12, "direct_absorption_at_589_nm_per_μm": 0, "efficiency_of_an_ideal_solar_cell_0.5_μm_thick_by_direct_absorption_percent": 4.1}, "ground_state": {"method": "r²SCAN+rVV10", "program": "dft", "energy_above_hull_meV_per_atom": 203, "magnetic_order": "none"}, "notes_on_the_results": {"notes": ["Every transition is moved up by 0.71 eV, which makes the least direct gap 2.97 eV, as in HSE06. The band gap in HSE06 is 2.88 eV, and without phonons nothing is absorbed between the two.", "The transition across r²SCAN+rVV10's least direct gap, at the zone-boundary point k = (0.5, 0, 0), is weak: its Kane energy 2|p|²/m is 0.32 eV, as a mean over polarisations. That is summed over the 2 transitions within about 0.03 eV of the lowest. The first transition at that point whose mean Kane energy is 1 eV or more lies 1.26 eV higher.", "Some polarisation reaches 1 per μm at 2.97 eV, and at 3.07 eV all of them do, a spread of 0.10 eV. The first polarisation lies nearly perpendicular to the bc plane and the last at 9° from c, 87° apart.", "Up to 10 eV, the mean ε₂, smoothed by 0.1 eV, has 5 peaks, of which the lowest in energy and the most prominent are 1.6 at 3.3 eV, 5.3 at 4.6 eV, 3.4 at 5.7 eV and 2.3 at 8.0 eV.", "Sunlight (AM1.5G) offers 2.5 mA/cm² above the band gap of 2.88 eV, of which a film 500 nm thick on a mirror, with no reflection at its front, absorbs 1.7 by direct transitions. With only the radiative loss of a perfect absorber with that gap, a film's efficiency would be 4.1%."]}, "run_times": {"this_property": ["HSE06 single point with band energies (46 atoms, 20 k-points, bands at 6 k-points): 24 s on 16 vCPUs (AMD EPYC).", "r²SCAN+rVV10 single point with independent-particle optics (46 atoms, 48 k-points, 24-point k-mesh for the optics, 178 bands, k·p interpolation between the k-points): 33 s on 16 vCPUs (AMD EPYC).", "r²SCAN+rVV10 single point with independent-particle optics (46 atoms, 48 k-points, 1 k-point for the optics, 60 empty bands): 27 s on 16 vCPUs (AMD EPYC).", "Together these used 22 vCPU-minutes."]}}